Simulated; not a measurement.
{"formula": "Sc5As2", "space_group": "C2/c", "property": "Bader charges", "method": {"name": "r²SCAN, with Bader's analysis of the density", "program": "our DFT code", "known_error": "In our tests on over 100 crystals, our DFT code's and VASP's mean charges of an element differed by 0.01 e in the median, and by about 0.3 e at most, in perchlorates, where our DFT code's match a calculation with all the electrons."}, "notes": ["Sites are numbered by element in the order of the structure's list, and are given only where an element's atoms differ by 0.05 e or more.", "A Bader charge is not an oxidation state: in a salt it's usually smaller, and in an alloy it also counts how the atoms share the space.", "Our own script averages the atoms' charges, and gives any maximum of the density on a bond between two like atoms of a non-metal or metalloid to those atoms.", "Electrons between the atoms, as in an electride, count as an atom's unless the density has a maximum there."], "caution": "The crystal's structure or ground state is in some doubt; see the notes after the results.", "structure": {"cell": {"a": 14.564, "b": 5.88, "c": 7.055, "beta": 97.15}, "sites": [["Sc", "4e", 0, 0.1271, 0.25], ["Sc", "8f", 0.0927, 0.3928, 0.9266], ["Sc", "8f", 0.2259, 0.0926, 0.3162], ["As", "8f", 0.1051, 0.1781, 0.5872]], "relaxed_in": "r²SCAN", "starting_structure": "a calculated one from the Alexandria database"}, "values": {"mean_charges_e": {"Sc": 0.92, "As": -2.31}, "charges_of_unlike_sites_e": {"Sc1": 0.9, "Sc2": 1.02, "Sc3": 0.83}, "mean_basin_volumes_Å3": {"Sc": 17.3, "As": 31.7}}, "ground_state": {"method": "r²SCAN", "program": "our DFT code", "energy_above_hull_meV_per_atom": 38, "magnetic_order": "ferromagnetic", "kind_of_order_is_decided_in_this_method": false}, "notes_on_the_results": {"notes": ["The remaining notes are on the crystal's structure and ground state.", "The magnetic order is undecided, since a rougher run with opposed spins, which are slight within the atomic spheres, ended near or below parallel spins and wasn't followed up. DFT often gives a metal weak moments that the real one lacks, so this one's may not be real."]}, "run_times": {"this_property": ["Our DFT code, r²SCAN single point with Bader charges (14 atoms, 320 k-points, spin-polarised): 1.7 min on 16 vCPUs (AMD EPYC)."]}}